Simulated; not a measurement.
{"formula": "Sr3Ag2Zn2", "space_group": "C2/m", "property": "Bader charges", "method": {"name": "r²SCAN, with Bader's analysis of the density", "program": "our DFT code", "known_error": "In our tests on over 100 crystals, our DFT code's and VASP's mean charges of an element differed by 0.01 e in the median, and by about 0.3 e at most, in perchlorates, where our DFT code's match a calculation with all the electrons."}, "notes": ["Sites are numbered by element in the order of the structure's list, and are given only where an element's atoms differ by 0.05 e or more.", "A Bader charge is not an oxidation state: in a salt it's usually smaller, and in an alloy it also counts how the atoms share the space.", "Our own script averages the atoms' charges, and gives any maximum of the density on a bond between two like atoms of a non-metal or metalloid to those atoms.", "Electrons between the atoms, as in an electride, count as an atom's unless the density has a maximum there."], "structure": {"cell": {"a": 11.863, "b": 4.481, "c": 8.403, "beta": 113.49}, "sites": [["Sr", "2a", 0, 0, 0], ["Sr", "4i", 0.1816, 0, 0.6428], ["Ag", "4i", 0.4826, 0, 0.6646], ["Zn", "4i", 0.2993, 0, 0.0582]], "relaxed_in": "r²SCAN", "starting_structure": "a calculated one from the Alexandria database"}, "values": {"mean_charges_e": {"Sr": 1.31, "Ag": -1.23, "Zn": -0.73}, "charges_of_unlike_sites_e": {"Sr1": 1.36, "Sr2": 1.28}, "mean_basin_volumes_Å3": {"Sr": 23.0, "Ag": 40.0, "Zn": 28.0}}, "ground_state": {"method": "r²SCAN", "program": "our DFT code", "energy_above_hull_meV_per_atom": 23, "magnetic_order": "none"}, "run_times": {"this_property": ["Our DFT code, r²SCAN single point with Bader charges (7 atoms, 480 k-points): 14 s on 16 vCPUs (AMD EPYC)."]}}